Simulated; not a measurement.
{"formula": "SrCu2O2", "space_group": "I4_1/amd", "property": "surface energy and band edges", "of": {"face": "(0 0 1)", "termination": "half a plane of SrO2, with 2 Cu at 1.22 Å beneath it as cut"}, "method": {"name": "r²SCAN on a slab, with HSE06 for the band edges that are marked so", "program": "dft", "known_error": "In our tests on ten faces, ionisation energies were on average 0.4 eV off in HSE06 and 0.8 in r²SCAN, and up to 1.1 and 1.7 too low (MgO), and seven faces' affinities 0.3 and 0.4 eV off on average, and up to 0.9 and 1.2; the surface energy is untested."}, "notes": ["The band edges are the crystal's own, and leave out the face's states in the gap.", "The cut leaves half of one plane on each side, and a face that ends in a whole plane can have very different values.", "The cut breaks 16.8 Sr–O (2.45 to 2.73 Å) bonds per nm², for the two new faces together.", "The slab is bare and stoichiometric. A learned potential (PET-OMat) chose its cut and starting positions, from which r²SCAN relaxed it, with its middle held. A reconstruction may have been missed.", "The remaining notes are on the crystal's structure and ground state.", "r²SCAN binds monovalent Cu in oxides too weakly against divalent Cu and the metal, by about 0.1 eV for each Cu atom in our test against measurement. So it makes Cu₂O unstable against CuO and Cu, though the real one is stable.", "r²SCAN puts Cu's and Ag's filled d levels too high, so such a compound's gap is typically 0.8 to 1.5 eV too narrow, and can close."], "values": {"surface_energy_J_per_m2": 1.03, "ionisation_energy_eV": 3.65, "electron_affinity_eV": 1.53, "ionisation_energy_hse06_eV": 4.47, "electron_affinity_hse06_eV": 1.29, "gap_at_face_eV": 1.5, "filled_surface_states_above_valence_top_eV": 0.17, "empty_surface_states_below_conduction_bottom_eV": 0.46, "tensile_surface_stress_averaged_over_directions_N_per_m": 0.4, "outer_atoms_move_out_from_slab_middle_A": {"Sr": 0.09, "O": -0.12}}, "structure": {"origin_choice": 2, "cell": {"a": 5.458, "c": 9.796}, "sites": [["Sr", "4a", 0, 0.75, 0.125], ["Cu", "8d", 0, 0, 0.5], ["O", "8e", 0, 0.25, 0.1251]], "relaxed_in": "r²SCAN", "starting_structure": "a calculated one from the Materials Project", "slab": {"atoms": 100, "thickness_A": 24.5, "surface_cell": {"a": 7.72, "b": 7.72, "gamma": 90.0}}}, "ground_state": {"method": "r²SCAN", "program": "dft", "energy_above_hull_meV_per_atom": 29, "magnetic_order": "none"}, "run_times": {"this_property": ["The learned potential PET-OMat, first guess at the structure, which DFT may not use (10 atoms): 8 s on 4 vCPUs (Intel Xeon).", "The learned potential PET-OMat, screening and relaxations of candidate slabs, 3 runs (at most 128 atoms): from 81 s (1 face) to 8.5 min (12 faces) on 16 vCPUs (Intel Xeon), summing to 12 min.", "r²SCAN relaxation in a fixed cell, 6 runs (cell with vacuum): from 68 s (40 atoms, 6 k-points, 5 steps) to 21 min (100 atoms, 9 k-points, 4 steps) on 16 vCPUs (AMD EPYC), summing to 43 min.", "r²SCAN single point, 7 runs: from 5 s (10 atoms, 108 k-points) to 2.7 min (60 atoms, 4 k-points, cell with vacuum) on 4 vCPUs (AMD EPYC), summing to 6.5 min.", "r²SCAN single point, 9 runs: from 13 s (10 atoms, 1,400 k-points) to 4.3 min (50 atoms, 100 k-points, cell with vacuum) on 16 vCPUs (AMD EPYC), summing to 17 min.", "r²SCAN single point with band energies, 3 runs (cell with vacuum): from 4.8 min (60 atoms, 12 k-points, bands at 18 k-points) to 14 min (100 atoms, 9 k-points, bands at 16 k-points) on 16 vCPUs (AMD EPYC), summing to 28 min.", "r²SCAN single point with band energies (10 atoms, 75 k-points, bands at 1 k-point): 2 s on 4 vCPUs (AMD EPYC).", "HSE06 single point, 3 runs: from 16 s (10 atoms, 75 k-points) to 68 min (60 atoms, 4 k-points, cell with vacuum) on 16 vCPUs, summing to 79 min.", "HSE06 single point, unfinished (60 atoms, 4 k-points, cell with vacuum): 5.0 h on 16 vCPUs (AMD EPYC).", "Together these used 128 vCPU-hours.", "These runs were for 4 cuts of its faces together."]}}